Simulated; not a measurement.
{"formula": "Cs4Y3NpS8", "space_group": "R-3m", "property": "band gap", "method": {"name": "HSE06, without phonons or spin–orbit coupling", "program": "dft", "known_error": "We have no test on such magnets, and in our tests on four magnetic dioxides of actinides HSE06 missed the measured gap by 0.3 eV on average."}, "notes": ["HSE06 with spin–orbit coupling isn't set up here for magnets.", "Spin–orbit coupling, which is left out, splits a partly filled f shell, and may change this gap markedly.", "The remaining notes are on the crystal's structure and ground state.", "A partly filled 5f shell has several states in r²SCAN, and a calculation can end in one that is up to 0.1 eV per atom above the lowest, with another gap and another ranking of the magnetic orders.", "The ground state's moments on neptunium are the spins alone, without the orbital moments that spin–orbit coupling brings. The real moments on neptunium, and their order, may be quite different, or they may vanish.", "r²SCAN puts the filled 5f levels of neptunium too high and the empty ones too low, so the real gap may be much wider than r²SCAN's.", "r²SCAN+rVV10 can choose the wrong magnetic order, or give one to a crystal that really has none."], "caution": "Some of these results are doubtful; see the notes after them.", "structure": {"cell": {"a": 8.189, "c": 24.051}, "sites": [["Cs", "3a", 0, 0, 0], ["Cs", "9e", 0.5, 0, 0], ["Y", "9d", 0.5, 0, 0.5], ["Np", "3b", 0, 0, 0.5], ["S", "6c", 0, 0, 0.2276], ["S", "18h", 0.1638, 0.8362, 0.1054]], "relaxed_in": "r²SCAN+rVV10", "starting_structure": "a calculated one from the Alexandria database"}, "values": {"band_gap_eV": 1.82, "gap_type": null, "least_direct_gap_eV": null, "band_gap_with_spin_orbit_eV": null}, "ground_state": {"method": "r²SCAN+rVV10", "program": "dft", "energy_above_hull_meV_per_atom": 5, "band_gap_eV": 0.84, "magnetic_order": "antiferromagnetic", "kind_of_order_is_decided_in_this_method": false}, "notes_on_the_results": {"notes": ["Whether the gap is direct is left open, since the calculated cell, of 32 atoms, is nearly 8 copies of a smaller one, whose bands it folds together.", "HSE06's state is the lower of two that were found with the d or f orbitals filled differently, by 2 meV per atom.", "The remaining notes are on the crystal's structure and ground state.", "The magnetic order is undecided, since the lowest states are too close to rank with confidence.", "The gap depends on the order: in r²SCAN+rVV10 and on the same k-points, another state, with a net moment of 4.0 μB per formula unit, has a gap that is 0.12 eV narrower."]}, "run_times": {"this_property": ["HSE06 single point with band energies, 2 runs (32 atoms, 8 k-points, bands at 4 k-points, spin-polarised): 22 to 32 min each on 32 vCPUs (Intel Xeon).", "PBEsol+U single point, 2 runs (32 atoms, 4 k-points, spin-polarised): 51 s to 2.1 min each on 4 vCPUs (Intel Xeon).", "PBEsol+U single point (32 atoms, 4 k-points, spin-polarised): 2.5 min on 16 vCPUs (Intel Xeon).", "PBEsol+U search for the lowest filling of the orbitals (32 atoms, 4 k-points, spin-polarised, light settings): 10 min on 4 vCPUs (Intel Xeon).", "Together these used 31 vCPU-hours."]}}